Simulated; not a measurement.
{"formula": "LaB3O6", "space_group": "C2/c", "property": "Bader charges", "method": {"name": "r²SCAN, with Bader's analysis of the density", "program": "our DFT code", "known_error": "In our tests on over 100 crystals, our DFT code's and VASP's mean charges of an element differed by 0.01 e in the median, and by about 0.3 e at most, in perchlorates, where our DFT code's match a calculation with all the electrons."}, "notes": ["Sites are numbered by element in the order of the structure's list, and are given only where an element's atoms differ by 0.05 e or more.", "A Bader charge is not an oxidation state: in a salt it's usually smaller, and in an alloy it also counts how the atoms share the space.", "Our own script averages the atoms' charges, and gives any maximum of the density on a bond between two like atoms of a non-metal or metalloid to those atoms.", "The remaining notes are on the crystal's structure and ground state.", "The gap in r²SCAN is typically 20 to 30% too narrow, by our tests."], "structure": {"cell": {"a": 9.943, "b": 8.177, "c": 6.514, "beta": 127.08}, "sites": [["La", "4e", 0, 0.1993, 0.25], ["B", "4e", 0, 0.7783, 0.25], ["B", "8f", 0.2264, 0.4304, 0.08], ["O", "8f", 0.1028, 0.3124, 0.9893], ["O", "8f", 0.1062, 0.1142, 0.7164], ["O", "8f", 0.2012, 0.4161, 0.496]], "relaxed_in": "r²SCAN", "starting_structure": "a measured one from the Crystallography Open Database"}, "values": {"mean_charges_e": {"La": 2.3, "B": 2.44, "O": -1.6}, "charges_of_unlike_sites_e": {"O1": -1.64, "O2": -1.63, "O3": -1.55}, "mean_basin_volumes_Å3": {"La": 17.4, "B": 1.4, "O": 14.0}}, "ground_state": {"method": "r²SCAN", "program": "our DFT code", "energy_above_hull_meV_per_atom": 7, "magnetic_order": "none"}, "run_times": {"this_property": ["Our DFT code, r²SCAN single point with Bader charges (20 atoms, 192 k-points): 21 s on 16 vCPUs (Intel Xeon)."]}}